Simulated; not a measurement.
{"material": "amorphous SiO₂/largely crystalline HfO₂ with an oxide layer of 75% Ge and 25% Po", "family": "dipole layers between amorphous silica and largely crystalline hafnia", "design": {"dopant": "Po", "codopant": "Ge", "share": 75}, "added_cations_1e14_per_cm2": {"Ge": 5.44, "Po": 1.81}, "method": "Learned potentials made this structure. NEP89 quenched the two films, and PET-MAD relaxed them, and then, with every mass set to 25 u, melted the middle of the stack at 5000 K, held it at 3200 K for 4.5 ps, cooled it to 1400 K in 9 ps and then to 100 K, and relaxed it. r²SCAN at 500 eV (PAW, Γ point, dipole correction) then relaxed it for up to 12 steps, towards 0.12 eV/Å. Atoms tagged 0 stayed where the potentials put them, and those tagged 2 moved as one body. The undoped stacks' and crystalline oxides' values were calculated beforehand in the DFT code, with the same PAW files. A threshold shift is the vacuum step of a blank, which is the same stack with a layer of HfO₂, less this stack's.", "check_against_measurements": "This method missed its check: for six elements, differences between mean shifts were 0.32 V off, where 0.25 was allowed and predicting no change gives 0.44. That supports a large change's direction, and not its size. The other quantities are unchecked. No measured shift was compared for Ge. No measured shift was compared for Po.", "limits": "There is no silicon channel, gate metal or fixed charge, and the layer was put at the interface by hand. The potentials have no explicit long-range electrostatics. PET-MAD's energies favour large dipoles more than r²SCAN's do, so it probably exaggerates differences between layers. The slab's free faces can set its gap. The melt's height is fixed by an assumed volume for each oxide, which the added thickness mostly repeats.", "note": "This is one small glass. Its step scatters from glass to glass by 0.6 to 1.2 V, depending on the layer, so only the mean of many is a prediction. A state's shares are as the DFT code divides it among the atoms, and another division would give other shares.", "zero_of_the_shifts": "The blank only adds HfO₂ to HfO₂, which should shift nothing, yet its vacuum step lies 0.26 ± 0.05 V from that of the stack with no layer, for an unknown cause. So the zero of these shifts is unsure by about that much, and those from the blank were mostly more negative than the measured ones.", "threshold_shift_of_all_cells_V": {"mean": -0.609, "standard_error": 0.074, "cells": 126, "mean_from_the_stack_with_no_layer": -0.348}, "r2SCAN": {"vacuum_step_hafnia_less_silica_eV": -1.871, "slab_gap_eV": 2.898, "highest_filled_state_shares": {"Si": 0.05, "O": 0.95, "Hf": 0.0, "Ge": 0.0, "Po": 0.0}, "lowest_empty_state_shares": {"Si": 0.01, "O": 0.49, "Hf": 0.04, "Ge": 0.05, "Po": 0.42}, "threshold_shift_V": 0.255, "largest_force_left_eV_per_angstrom": 0.046, "dopants": {"Ge": {"effective_coordination_number": 4.02, "oxygen_bond_angstrom": 1.763, "share_of_its_oxygens_on_Si": 0.15, "share_of_its_oxygens_on_Hf": 0.5}, "Po": {"effective_coordination_number": 3.68, "oxygen_bond_angstrom": 2.081, "share_of_its_oxygens_on_Si": 0.0, "share_of_its_oxygens_on_Hf": 0.5}}, "Si_O_Si_bridges": 47, "oxygens_on_one_Si": 3, "O_O_bonds": 0}, "structure_from_the_learned_potentials": {"cell_angstrom": [10.5, 10.5, 29.0], "elements": "Si O Si O O O O O O Si O O O O Si Si O Si O Si O O O O Si O Si Si O O Si O O Si Si Si O O O Si O Si O O O Si Si Si Si O O O O O O O O O O O Si Si O O Si O O Si O O O O Hf O O O O O O O O O O O Hf Hf Hf O Hf O O O O O Hf Hf O O Hf O Hf O O O Hf O O O O Hf Hf O O Hf O O O O Hf Hf O O Hf Hf O O Hf O O Hf O O O Hf Hf O O O Hf O Hf O Hf O O O O O Ge O Ge Ge O O O Ge O Po O O O O O O Ge O Po Ge", "tags": "111010101100101011100001100001100000100110101101111001101110001000011100111121222112111212221112212122221211222122212111211211122111122112212222111111111111111111111111", "positions_angstrom": [[4.962, 9.511, 11.542], [10.345, 0.945, 10.056], [1.266, 8.631, 10.71], [9.895, 1.526, 6.075], [6.14, 2.187, 12.04], [2.95, 8.216, 5.353], [3.94, 8.743, 12.568], [3.954, 6.67, 8.778], [8.88, 1.846, 11.896], [10.194, 0.726, 11.687], [7.539, 0.433, 5.306], [5.524, 9.154, 5.278], [1.3, 7.185, 11.606], [8.316, 4.594, 7.718], [7.86, 9.489, 11.231], [4.426, 3.384, 8.601], [3.35, 2.706, 12.37], [7.245, 4.418, 8.958], [1.957, 2.494, 10.196], [0.412, 2.685, 6.618], [1.203, 8.597, 7.264], [1.874, 0.763, 8.242], [1.94, 2.366, 6.202], [7.276, 5.78, 9.861], [8.231, 6.497, 10.941], [10.326, 4.081, 6.053], [7.068, 9.426, 5.748], [8.041, 10.284, 8.348], [0.317, 2.795, 8.247], [5.091, 8.699, 10.13], [1.811, 2.874, 11.746], [9.375, 7.399, 7.298], [2.1, 6.208, 6.847], [9.219, 7.242, 5.681], [4.06, 9.236, 6.008], [2.875, 1.327, 7.052], [0.798, 1.825, 12.443], [3.12, 4.274, 8.272], [8.546, 5.795, 5.356], [7.626, 2.784, 11.659], [6.484, 9.531, 12.1], [1.636, 7.568, 6.074], [8.188, 8.048, 10.57], [5.764, 4.244, 8.248], [7.582, 3.289, 10.088], [4.637, 2.066, 11.48], [8.265, 1.59, 6.184], [3.978, 8.288, 9.034], [0.829, 5.762, 10.886], [4.594, 2.94, 10.132], [7.599, 10.368, 9.88], [0.289, 7.352, 5.148], [3.415, 0.221, 6.009], [9.705, 5.766, 10.918], [2.608, 8.732, 9.789], [9.588, 9.929, 8.012], [7.764, 3.968, 12.777], [4.346, 0.488, 11.283], [9.129, 9.977, 12.08], [7.849, 1.303, 7.762], [10.303, 8.498, 8.062], [2.657, 5.803, 8.322], [1.44, 5.789, 9.404], [7.112, 9.356, 7.38], [8.732, 4.411, 6.175], [4.313, 8.902, 7.559], [8.168, 8.371, 5.147], [0.962, 1.69, 9.21], [1.005, 9.894, 11.644], [0.114, 8.235, 9.617], [4.19, 2.051, 7.698], [7.878, 3.098, 5.682], [6.124, 10.393, 19.402], [6.239, 4.689, 18.642], [10.366, 0.746, 15.276], [2.199, 9.865, 14.679], [0.776, 4.206, 23.852], [2.46, 0.789, 18.426], [4.278, 4.207, 23.852], [0.777, 9.456, 23.853], [9.529, 1.797, 21.843], [4.215, 5.964, 20.159], [5.508, 10.17, 17.435], [7.778, 9.455, 23.852], [9.387, 1.917, 19.78], [5.846, 1.57, 16.427], [6.07, 6.529, 19.593], [4.279, 9.455, 23.852], [2.542, 9.887, 19.69], [6.028, 9.773, 22.033], [6.026, 1.8, 21.843], [9.529, 9.772, 22.032], [7.868, 0.435, 20.241], [6.154, 1.772, 18.554], [0.197, 4.247, 17.47], [2.527, 8.305, 23.423], [4.274, 7.015, 23.79], [2.104, 4.89, 18.161], [9.529, 3.056, 23.425], [9.223, 5.641, 17.94], [4.278, 5.64, 22.322], [7.78, 4.206, 23.853], [7.78, 7.014, 23.793], [4.279, 1.766, 23.8], [9.606, 6.815, 19.643], [2.528, 4.524, 22.034], [6.058, 8.448, 19.272], [9.182, 3.096, 16.766], [9.529, 4.52, 22.03], [6.028, 3.055, 23.426], [9.529, 8.304, 23.424], [8.043, 3.229, 20.015], [0.778, 7.014, 23.797], [4.28, 0.393, 22.327], [2.522, 7.051, 21.839], [6.283, 6.804, 17.458], [0.779, 1.765, 23.798], [3.382, 6.764, 17.114], [4.929, 8.26, 17.25], [2.622, 2.764, 18.499], [2.53, 1.803, 21.845], [2.488, 7.082, 14.442], [7.283, 5.061, 16.839], [2.528, 3.057, 23.427], [0.466, 3.009, 19.085], [1.024, 8.21, 19.442], [2.483, 6.558, 19.268], [6.029, 4.523, 22.035], [6.029, 7.048, 21.841], [6.002, 3.166, 19.897], [9.024, 5.526, 14.856], [4.017, 3.163, 19.806], [7.86, 6.052, 20.275], [7.779, 0.39, 22.325], [0.778, 5.642, 22.323], [0.5, 0.147, 20.064], [0.805, 9.292, 17.163], [7.778, 1.764, 23.795], [0.78, 0.392, 22.326], [10.17, 8.367, 14.813], [7.78, 5.639, 22.323], [9.531, 7.048, 21.841], [6.028, 8.305, 23.423], [2.529, 9.776, 22.036], [3.508, 8.394, 18.813], [6.499, 5.696, 15.027], [6.565, 3.382, 16.307], [3.45, 4.506, 14.957], [2.763, 5.844, 15.799], [3.924, 2.536, 16.929], [3.393, 8.64, 14.202], [7.579, 5.373, 13.744], [4.725, 1.428, 14.77], [1.436, 2.926, 16.594], [4.684, 8.552, 15.312], [9.143, 1.385, 16.378], [0.766, 5.797, 20.179], [2.964, 2.453, 15.097], [7.754, 6.594, 12.51], [7.621, 0.805, 15.893], [1.341, 4.481, 11.804], [4.339, 0.151, 20.274], [0.952, 5.682, 15.881], [9.494, 0.682, 18.027], [0.645, 9.705, 15.48], [9.0, 8.557, 18.895], [0.185, 6.548, 14.115], [10.342, 9.613, 18.64]]}, "structure_after_r2SCAN": {"cell_angstrom": [10.5, 10.5, 29.0], "elements": "Si O Si O O O O O O Si O O O O Si Si O Si O Si O O O O Si O Si Si O O Si O O Si Si Si O O O Si O Si O O O Si Si Si Si O O O O O O O O O O O Si Si O O Si O O Si O O O O Hf O O O O O O O O O O O Hf Hf Hf O Hf O O O O O Hf Hf O O Hf O Hf O O O Hf O O O O Hf Hf O O Hf O O O O Hf Hf O O Hf Hf O O Hf O O Hf O O O Hf Hf O O O Hf O Hf O Hf O O O O O Ge O Ge Ge O O O Ge O Po O O O O O O Ge O Po Ge", "tags": "111010101100101011100001100001100000100110101101111001101110001000011100111121222112111212221112212122221211222122212111211211122111122112212222111111111111111111111111", "positions_angstrom": [[5.061, 9.466, 11.493], [10.379, 0.921, 10.048], [1.31, 8.631, 10.704], [9.895, 1.526, 6.075], [6.172, 2.24, 12.036], [2.95, 8.216, 5.353], [4.07, 8.593, 12.454], [3.954, 6.67, 8.778], [8.88, 1.737, 11.857], [10.243, 0.674, 11.671], [7.539, 0.433, 5.306], [5.524, 9.154, 5.278], [1.347, 7.181, 11.606], [8.316, 4.594, 7.718], [7.93, 9.449, 11.214], [4.426, 3.384, 8.601], [3.378, 2.634, 12.35], [7.254, 4.378, 8.942], [1.959, 2.51, 10.187], [0.412, 2.685, 6.618], [1.203, 8.597, 7.264], [1.874, 0.763, 8.242], [1.94, 2.366, 6.202], [7.305, 5.701, 9.9], [8.255, 6.465, 10.946], [10.326, 4.081, 6.053], [7.068, 9.426, 5.748], [8.041, 10.284, 8.348], [0.317, 2.795, 8.247], [5.17, 8.701, 10.062], [1.838, 2.857, 11.739], [9.375, 7.399, 7.298], [2.1, 6.208, 6.847], [9.219, 7.242, 5.681], [4.06, 9.236, 6.008], [2.875, 1.327, 7.052], [0.806, 1.83, 12.44], [3.12, 4.274, 8.272], [8.546, 5.795, 5.356], [7.679, 2.725, 11.578], [6.562, 9.494, 12.091], [1.636, 7.568, 6.074], [8.21, 8.004, 10.536], [5.764, 4.244, 8.248], [7.605, 3.191, 10.004], [4.683, 2.038, 11.46], [8.265, 1.59, 6.184], [4.009, 8.284, 9.022], [0.867, 5.766, 10.881], [4.6, 2.92, 10.125], [7.636, 10.354, 9.89], [0.289, 7.352, 5.148], [3.415, 0.221, 6.009], [9.748, 5.767, 10.966], [2.658, 8.732, 9.801], [9.588, 9.929, 8.012], [7.968, 3.968, 12.589], [4.435, 0.45, 11.287], [9.216, 9.892, 12.061], [7.849, 1.303, 7.762], [10.303, 8.498, 8.062], [2.657, 5.803, 8.322], [1.438, 5.782, 9.394], [7.112, 9.356, 7.38], [8.732, 4.411, 6.175], [4.313, 8.902, 7.559], [8.168, 8.371, 5.147], [0.97, 1.693, 9.202], [1.079, 9.91, 11.631], [0.149, 8.244, 9.618], [4.19, 2.051, 7.698], [7.878, 3.098, 5.682], [6.483, 10.031, 19.217], [6.617, 4.326, 18.481], [10.678, 0.454, 15.134], [2.489, 9.572, 14.605], [1.14, 3.813, 23.68], [2.827, 0.431, 18.272], [4.641, 3.814, 23.68], [1.141, 9.063, 23.681], [9.893, 1.404, 21.671], [4.571, 5.599, 19.982], [5.835, 9.82, 17.26], [8.141, 9.062, 23.68], [9.735, 1.55, 19.629], [6.154, 1.223, 16.24], [6.429, 6.173, 19.431], [4.642, 9.062, 23.68], [2.899, 9.527, 19.527], [6.392, 9.38, 21.861], [6.39, 1.406, 21.671], [9.892, 9.379, 21.86], [8.227, 0.065, 20.072], [6.531, 1.418, 18.371], [0.55, 3.899, 17.412], [2.89, 7.912, 23.251], [4.638, 6.622, 23.618], [2.494, 4.524, 18.001], [9.892, 2.662, 23.253], [9.575, 5.305, 17.788], [4.642, 5.247, 22.15], [8.143, 3.813, 23.681], [8.144, 6.621, 23.621], [4.643, 1.372, 23.627], [9.957, 6.469, 19.478], [2.891, 4.131, 21.862], [6.412, 8.093, 19.096], [9.518, 2.782, 16.664], [9.892, 4.126, 21.858], [6.392, 2.662, 23.254], [9.892, 7.911, 23.252], [8.411, 2.872, 19.892], [1.141, 6.62, 23.625], [4.643, 0.0, 22.155], [2.886, 6.658, 21.667], [6.614, 6.45, 17.32], [1.142, 1.372, 23.626], [3.676, 6.439, 16.945], [5.267, 7.905, 17.088], [2.988, 2.407, 18.393], [2.893, 1.41, 21.672], [2.752, 6.774, 14.303], [7.603, 4.712, 16.662], [2.891, 2.664, 23.255], [0.838, 2.651, 19.0], [1.364, 7.854, 19.285], [2.846, 6.2, 19.107], [6.393, 4.13, 21.862], [6.392, 6.655, 21.669], [6.379, 2.797, 19.728], [9.141, 5.371, 14.765], [4.394, 2.793, 19.685], [8.216, 5.699, 20.111], [8.143, -0.003, 22.153], [1.141, 5.249, 22.151], [0.855, -0.206, 19.903], [1.142, 8.968, 17.025], [8.142, 1.371, 23.623], [1.143, -0.001, 22.154], [10.444, 8.061, 14.721], [8.144, 5.246, 22.151], [9.895, 6.655, 21.669], [6.391, 7.912, 23.25], [2.893, 9.383, 21.863], [3.866, 8.031, 18.663], [6.596, 5.389, 14.96], [6.914, 3.027, 16.112], [3.659, 4.155, 14.788], [3.045, 5.524, 15.628], [4.257, 2.218, 16.798], [3.65, 8.338, 14.1], [7.67, 5.273, 13.654], [4.982, 1.099, 14.615], [1.742, 2.552, 16.51], [4.98, 8.214, 15.156], [9.453, 1.076, 16.249], [1.117, 5.426, 19.985], [3.231, 2.112, 15.004], [7.765, 6.579, 12.511], [7.95, 0.468, 15.742], [1.393, 4.483, 11.816], [4.703, -0.235, 20.101], [1.226, 5.334, 15.755], [9.828, 0.335, 17.871], [0.922, 9.402, 15.358], [9.336, 8.205, 18.726], [0.384, 6.233, 14.07], [10.686, 9.261, 18.499]]}, "run_times": ["melt and quench of 2 cells with the learned potential PET-MAD, 64 runs (168 atoms): 3,401 to 5,595 s each on 4 vCPUs (AMD EPYC, Intel Xeon).", "r²SCAN relaxation, 128 runs (168 atoms): 415 to 2,333 s each on 16 vCPUs (AMD EPYC, Intel Xeon).", "HSE06 single point, 4 runs (168 atoms): 967 to 1,011 s each on 16 vCPUs (AMD EPYC)."]}